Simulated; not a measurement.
{"material": "amorphous SiO₂/largely crystalline HfO₂ with an oxide layer of 75% Nb and 25% Lu", "family": "dipole layers between amorphous silica and largely crystalline hafnia", "design": {"dopant": "Lu", "codopant": "Nb", "share": 75}, "added_cations_1e14_per_cm2": {"Lu": 1.81, "Nb": 5.44}, "method": "Learned potentials made this structure. NEP89 quenched the two films, and PET-MAD relaxed them, and then, with every mass set to 25 u, melted the middle of the stack at 5000 K, held it at 3200 K for 4.5 ps, cooled it to 1400 K in 9 ps and then to 100 K, and relaxed it. r²SCAN at 500 eV (PAW, Γ point, dipole correction) then relaxed it for up to 12 steps, towards 0.12 eV/Å. Atoms tagged 0 stayed where the potentials put them, and those tagged 2 moved as one body. The undoped stacks' and crystalline oxides' values were calculated beforehand in the DFT code, with the same PAW files. A threshold shift is the vacuum step of a blank, which is the same stack with a layer of HfO₂, less this stack's.", "check_against_measurements": "This method missed its check: for six elements, differences between mean shifts were 0.32 V off, where 0.25 was allowed and predicting no change gives 0.44. That supports a large change's direction, and not its size. The other quantities are unchecked. No measured shift was compared for Lu. No measured shift was compared for Nb.", "limits": "There is no silicon channel, gate metal or fixed charge, and the layer was put at the interface by hand. The potentials have no explicit long-range electrostatics. PET-MAD's energies favour large dipoles more than r²SCAN's do, so it probably exaggerates differences between layers. The slab's free faces can set its gap. The melt's height is fixed by an assumed volume for each oxide, which the added thickness mostly repeats.", "note": "This is one small glass. Its step scatters from glass to glass by 0.6 to 1.2 V, depending on the layer, so only the mean of many is a prediction. A state's shares are as the DFT code divides it among the atoms, and another division would give other shares.", "zero_of_the_shifts": "The blank only adds HfO₂ to HfO₂, which should shift nothing, yet its vacuum step lies 0.26 ± 0.05 V from that of the stack with no layer, for an unknown cause. So the zero of these shifts is unsure by about that much, and those from the blank were mostly more negative than the measured ones. This layer's mean shift is negative from the blank and positive from the stack with no layer, so the calculation doesn't show which way it moves a threshold.", "threshold_shift_of_all_cells_V": {"mean": -0.07, "standard_error": 0.066, "cells": 128, "mean_from_the_stack_with_no_layer": 0.194}, "r2SCAN": {"vacuum_step_hafnia_less_silica_eV": -2.194, "slab_gap_eV": 3.127, "highest_filled_state_shares": {"O": 0.88, "Si": 0.02, "Hf": 0.02, "Nb": 0.0, "Lu": 0.08}, "lowest_empty_state_shares": {"O": 0.32, "Si": 0.01, "Hf": 0.02, "Nb": 0.64, "Lu": 0.0}, "threshold_shift_V": 0.514, "largest_force_left_eV_per_angstrom": 0.062, "dopants": {"Lu": {"effective_coordination_number": 4.88, "oxygen_bond_angstrom": 2.147, "share_of_its_oxygens_on_Si": 0.4, "share_of_its_oxygens_on_Hf": 0.7}, "Nb": {"effective_coordination_number": 5.11, "oxygen_bond_angstrom": 1.941, "share_of_its_oxygens_on_Si": 0.41, "share_of_its_oxygens_on_Hf": 0.44}}, "Si_O_Si_bridges": 40, "oxygens_on_one_Si": 16, "O_O_bonds": 0}, "structure_from_the_learned_potentials": {"cell_angstrom": [10.5, 10.5, 30.0], "elements": "O O Si O O Si O Si Si O O O Si O O O O O O O O O O Si O O O O O Si Si O Si Si O O O O Si O O O O Si Si O Si Si Si O O Si Si O Si O O O Si O O O Si O Si O O Si O O O Si O O Hf O O O Hf O Hf O O O O O O Hf O O Hf O O O O O Hf O Hf O Hf O Hf O Hf Hf O Hf Hf Hf O Hf O O Hf O O Hf O Hf O Hf O O O O O O O O Hf Hf O Hf O O O O Hf O Hf O O O Nb Nb O O Nb O O O O O O Lu O O Lu O Nb Nb O O O O O O O Nb", "tags": "10111001000001111011110001100110010111100010001010000010110100100001101012122121121112211211112112221122221222212121212211221221111211122221121211111111111111111111111111", "positions_angstrom": [[6.88, 6.775, 11.299], [4.267, 9.809, 8.941], [2.912, 1.67, 11.598], [2.613, 4.096, 13.6], [1.39, 2.128, 11.978], [1.011, 0.326, 6.893], [6.202, 9.382, 7.02], [7.54, 0.166, 12.269], [4.406, 6.244, 7.362], [1.91, 1.123, 5.792], [3.037, 5.492, 7.753], [6.726, 3.792, 5.332], [10.164, 8.204, 6.781], [1.237, 6.562, 9.991], [7.273, 9.854, 15.715], [3.228, 0.398, 12.564], [8.973, 0.434, 12.977], [7.624, 4.59, 7.751], [2.286, 9.294, 10.763], [6.376, 0.191, 13.42], [3.984, 2.833, 11.811], [2.914, 1.212, 10.063], [8.337, 10.475, 8.011], [10.288, 6.881, 9.322], [7.386, 8.302, 9.059], [1.868, 4.033, 9.503], [7.673, 9.272, 11.477], [5.408, 3.419, 7.614], [9.9, 5.67, 8.316], [2.328, 9.549, 12.398], [6.047, 0.115, 14.991], [10.489, 1.35, 7.599], [3.357, 1.663, 6.319], [1.79, 5.199, 10.632], [8.288, 2.269, 6.679], [9.996, 7.123, 16.979], [3.214, 5.337, 11.399], [6.789, 4.417, 16.69], [7.745, 7.896, 10.6], [9.252, 4.658, 5.829], [2.946, 2.609, 7.6], [0.332, 9.541, 6.168], [5.75, 1.552, 15.784], [2.288, 4.052, 7.928], [7.985, 3.82, 6.36], [8.599, 2.178, 9.315], [7.76, 2.719, 10.609], [4.647, 9.438, 7.4], [2.79, 10.217, 9.483], [0.233, 6.815, 6.146], [1.908, 10.267, 8.118], [6.268, 4.406, 8.604], [8.918, 1.454, 7.917], [4.84, 5.424, 5.996], [2.268, 4.06, 17.219], [10.433, 8.205, 8.395], [1.526, 3.649, 18.654], [6.535, 3.708, 10.026], [7.622, 9.087, 7.674], [8.452, 3.628, 11.722], [4.16, 0.255, 6.546], [5.475, 5.844, 8.571], [10.26, 0.137, 13.898], [4.175, 7.852, 7.152], [10.364, 5.351, 6.784], [8.543, 8.26, 6.621], [1.026, 4.237, 6.927], [3.894, 4.309, 12.494], [5.3, 4.707, 13.056], [4.233, 2.712, 5.402], [7.141, 1.362, 11.261], [5.255, 3.833, 6.018], [6.998, 7.005, 16.654], [6.712, 0.763, 24.607], [1.621, 9.388, 20.486], [6.715, 4.262, 24.617], [1.461, 0.761, 24.608], [8.142, 0.783, 20.678], [2.756, 9.503, 24.239], [8.745, 9.246, 18.377], [6.917, 5.988, 20.525], [9.482, 2.511, 22.848], [5.587, 0.756, 20.956], [3.377, 2.011, 19.713], [9.851, 9.924, 15.301], [9.154, 7.763, 24.66], [6.76, 6.009, 22.655], [7.189, 2.548, 20.483], [5.73, 4.235, 20.986], [6.757, 9.513, 22.65], [1.76, 6.046, 20.574], [0.872, 0.781, 20.817], [2.881, 7.773, 20.893], [5.812, 9.393, 19.085], [6.761, 2.519, 22.653], [1.776, 2.865, 16.249], [9.558, 4.352, 19.221], [1.509, 6.007, 22.655], [2.759, 2.507, 24.241], [6.713, 7.764, 24.609], [7.153, 9.598, 20.594], [2.874, 4.403, 20.898], [8.008, 9.509, 24.234], [4.229, 9.505, 22.848], [0.095, 0.761, 23.134], [8.009, 2.509, 24.238], [2.767, 6.473, 18.804], [8.009, 6.01, 24.241], [2.758, 6.005, 24.243], [0.094, 7.76, 23.134], [3.902, 7.757, 24.666], [4.31, 7.883, 19.362], [3.907, 4.255, 24.667], [5.755, 2.497, 18.809], [5.343, 7.757, 23.138], [3.279, 9.789, 19.353], [4.231, 6.007, 22.855], [9.543, 7.624, 19.225], [1.46, 7.757, 24.611], [0.098, 4.26, 23.138], [0.294, 4.169, 20.936], [4.779, 0.675, 19.18], [9.153, 0.757, 24.659], [9.48, 9.511, 22.842], [4.532, 6.558, 15.001], [3.901, 0.752, 24.661], [1.511, 2.517, 22.654], [7.315, 0.785, 17.826], [0.921, 8.599, 18.693], [0.266, 7.804, 20.991], [5.343, 6.048, 16.826], [5.348, 4.259, 23.142], [8.362, 2.155, 15.81], [1.702, 2.657, 20.547], [5.46, 6.025, 18.982], [4.234, 2.51, 22.854], [1.507, 9.508, 22.652], [9.157, 4.258, 24.661], [5.343, 0.757, 23.136], [5.587, 7.656, 21.007], [8.474, 5.804, 16.192], [1.464, 4.26, 24.616], [8.211, 4.307, 20.819], [9.481, 6.01, 22.851], [0.886, 3.547, 13.151], [6.965, 2.498, 16.962], [1.948, 8.201, 15.918], [0.852, 9.794, 13.041], [8.721, 10.357, 16.873], [9.714, 4.198, 17.064], [4.684, 9.751, 15.217], [3.881, 4.289, 17.298], [0.671, 4.793, 11.782], [0.316, 1.64, 14.339], [8.192, 5.787, 14.344], [4.323, 4.076, 19.413], [8.114, 7.81, 20.654], [8.227, 2.939, 18.718], [7.257, 5.207, 12.567], [9.267, 7.249, 10.507], [3.693, 8.166, 15.132], [10.381, 2.653, 16.068], [0.349, 6.021, 19.085], [10.157, 1.187, 17.256], [1.701, 5.455, 16.597], [8.316, 5.958, 18.902], [3.043, 8.412, 13.328], [4.264, 7.773, 17.214], [10.286, 4.035, 14.564], [1.368, 7.147, 17.363]]}, "structure_after_r2SCAN": {"cell_angstrom": [10.5, 10.5, 30.0], "elements": "O O Si O O Si O Si Si O O O Si O O O O O O O O O O Si O O O O O Si Si O Si Si O O O O Si O O O O Si Si O Si Si Si O O Si Si O Si O O O Si O O O Si O Si O O Si O O O Si O O Hf O O O Hf O Hf O O O O O O Hf O O Hf O O O O O Hf O Hf O Hf O Hf O Hf Hf O Hf Hf Hf O Hf O O Hf O O Hf O Hf O Hf O O O O O O O O Hf Hf O Hf O O O O Hf O Hf O O O Nb Nb O O Nb O O O O O O Lu O O Lu O Nb Nb O O O O O O O Nb", "tags": "10111001000001111011110001100110010111100010001010000010110100100001101012122121121112211211112112221122221222212121212211221221111211122221121211111111111111111111111111", "positions_angstrom": [[6.814, 6.642, 11.152], [4.267, 9.809, 8.941], [2.694, 1.651, 11.546], [2.251, 3.999, 13.456], [1.134, 2.11, 11.762], [1.011, 0.326, 6.893], [6.202, 9.382, 7.02], [7.396, 0.092, 12.169], [4.406, 6.244, 7.362], [1.91, 1.123, 5.792], [3.037, 5.492, 7.753], [6.726, 3.792, 5.332], [10.164, 8.204, 6.781], [1.268, 6.615, 9.934], [7.081, 9.862, 15.561], [2.916, 0.408, 12.567], [8.812, 0.368, 12.898], [7.624, 4.59, 7.751], [2.199, 9.267, 10.68], [6.192, 0.214, 13.263], [3.771, 2.794, 11.802], [2.875, 1.188, 10.035], [8.337, 10.475, 8.011], [10.288, 6.881, 9.322], [7.386, 8.302, 9.059], [1.862, 4.04, 9.498], [7.524, 9.145, 11.498], [5.408, 3.419, 7.614], [9.9, 5.67, 8.316], [2.15, 9.497, 12.302], [5.877, 0.16, 14.833], [10.489, 1.35, 7.599], [3.357, 1.663, 6.319], [1.745, 5.236, 10.586], [8.288, 2.269, 6.679], [9.92, 7.061, 16.692], [3.112, 5.346, 11.439], [6.782, 4.352, 16.346], [7.703, 7.813, 10.569], [9.252, 4.658, 5.829], [2.946, 2.609, 7.6], [0.332, 9.541, 6.168], [5.637, 1.599, 15.608], [2.288, 4.052, 7.928], [7.985, 3.82, 6.36], [8.599, 2.178, 9.315], [7.748, 2.646, 10.593], [4.647, 9.438, 7.4], [2.782, 10.198, 9.457], [0.233, 6.815, 6.146], [1.908, 10.267, 8.118], [6.268, 4.406, 8.604], [8.918, 1.454, 7.917], [4.84, 5.424, 5.996], [2.245, 4.005, 16.869], [10.433, 8.205, 8.395], [1.547, 3.617, 18.333], [6.574, 3.737, 10.061], [7.622, 9.087, 7.674], [8.482, 3.455, 11.774], [4.16, 0.255, 6.546], [5.475, 5.844, 8.571], [10.089, -0.035, 13.787], [4.175, 7.852, 7.152], [10.364, 5.351, 6.784], [8.543, 8.26, 6.621], [1.026, 4.237, 6.927], [3.659, 4.24, 12.526], [5.088, 4.56, 13.108], [4.233, 2.712, 5.402], [7.059, 1.278, 11.126], [5.255, 3.833, 6.018], [7.019, 6.928, 16.347], [6.742, 0.705, 24.256], [1.637, 9.336, 20.112], [6.746, 4.205, 24.266], [1.491, 0.703, 24.257], [8.218, 0.773, 20.43], [2.787, 9.446, 23.888], [8.61, 9.274, 18.285], [6.902, 5.928, 20.19], [9.512, 2.453, 22.497], [5.655, 0.726, 20.556], [3.416, 1.948, 19.34], [9.635, 9.751, 15.188], [9.184, 7.705, 24.309], [6.79, 5.952, 22.305], [7.18, 2.47, 20.179], [5.714, 4.194, 20.658], [6.787, 9.455, 22.299], [1.736, 5.974, 20.236], [0.903, 0.719, 20.489], [2.863, 7.71, 20.543], [5.788, 9.261, 18.814], [6.792, 2.462, 22.303], [1.731, 2.756, 15.976], [9.544, 4.289, 18.917], [1.539, 5.949, 22.305], [2.789, 2.449, 23.89], [6.743, 7.706, 24.258], [7.24, 9.588, 20.196], [2.868, 4.347, 20.59], [8.039, 9.452, 23.883], [4.259, 9.448, 22.497], [0.125, 0.703, 22.783], [8.04, 2.451, 23.887], [2.725, 6.403, 18.45], [8.04, 5.952, 23.89], [2.788, 5.947, 23.892], [0.124, 7.702, 22.784], [3.932, 7.699, 24.315], [4.312, 7.824, 19.056], [3.937, 4.198, 24.317], [5.726, 2.57, 18.508], [5.373, 7.7, 22.787], [3.308, 9.747, 19.016], [4.262, 5.95, 22.504], [9.495, 7.572, 18.924], [1.491, 7.699, 24.26], [0.128, 4.202, 22.787], [0.309, 4.094, 20.592], [4.86, 0.604, 18.754], [9.184, 0.7, 24.308], [9.511, 9.453, 22.491], [4.553, 6.599, 14.68], [3.932, 0.694, 24.31], [1.542, 2.459, 22.303], [6.982, 0.681, 17.736], [0.868, 8.546, 18.363], [0.263, 7.742, 20.649], [5.344, 6.018, 16.473], [5.378, 4.202, 22.791], [8.288, 1.822, 15.752], [1.754, 2.577, 20.196], [5.45, 5.969, 18.625], [4.264, 2.452, 22.503], [1.538, 9.45, 22.301], [9.187, 4.2, 24.31], [5.373, 0.7, 22.785], [5.56, 7.524, 20.683], [8.474, 5.706, 15.875], [1.495, 4.202, 24.265], [8.208, 4.229, 20.497], [9.512, 5.952, 22.501], [0.514, 3.512, 12.869], [6.879, 2.496, 16.807], [1.898, 8.143, 15.675], [0.64, 9.597, 12.91], [8.549, 10.356, 16.693], [9.692, 4.077, 16.802], [4.497, 9.834, 15.061], [3.852, 4.25, 16.929], [0.503, 4.874, 11.615], [0.226, 1.411, 14.25], [8.117, 5.767, 14.042], [4.282, 4.078, 19.074], [8.097, 7.73, 20.372], [8.211, 2.835, 18.405], [7.037, 5.05, 12.412], [9.248, 7.222, 10.505], [3.655, 8.163, 14.926], [10.356, 2.462, 15.885], [0.309, 5.957, 18.768], [10.114, 1.037, 17.122], [1.626, 5.376, 16.241], [8.298, 5.884, 18.587], [2.952, 8.375, 13.156], [4.275, 7.732, 16.912], [9.963, 3.789, 14.372], [1.3, 7.051, 17.067]]}, "run_times": ["melt and quench of 2 cells with the learned potential PET-MAD, 64 runs (170 atoms): 2,197 to 5,024 s each on 4 vCPUs (AMD EPYC, Intel Xeon).", "r²SCAN relaxation, 128 runs (170 atoms): 110 to 1,292 s each on 16 vCPUs (AMD EPYC, Intel Xeon).", "HSE06 single point, 4 runs (170 atoms): 473 to 808 s each on 16 vCPUs (AMD EPYC, Intel Xeon)."]}